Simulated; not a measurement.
{"formula": "Ni2CoAl", "space_group": "I4/mmm", "property": "magnetic ground state among collinear orders", "method": {"name": "r²SCAN", "program": "dft", "known_error": "On metals of V to Ni other than oxides and halides in our tests, it told rightly whether a magnet has a net moment or is an antiferromagnet in 82 of 96, made strong magnets' net moments 14% too large on average, and gave moments to 13 of 22 that have no magnetic order. Its competing phases and elements may have used any of our builds. Put on one zero, their energies agreed within 0.13 meV per atom in nine of ten, but about one magnetic run in fifty ended in another state."}, "notes": ["The moments are spins alone, and a site's is that within a sphere whose radius is about 0.4 of its atom's shortest bond.", "Moments that are too large can reverse the polarisation's sign, as they do in iron.", "r²SCAN puts the magnetic metals Cr, Fe and Co too low in energy beside many of their compounds, so one that has been made can seem unstable, most of all where that element is among its competing phases.", "In our tests r²SCAN made most magnetic metals' net moments too large, a few by over half. A weak moment can be several times too large, and even a large one may not be real."], "caution": "Some of these results are doubtful; see the notes after them.", "structure": {"cell": {"a": 3.589, "c": 6.927}, "sites": [["Ni", "4d", 0, 0.5, 0.25], ["Co", "2a", 0, 0, 0], ["Al", "2b", 0, 0, 0.5]], "relaxed_in": "r²SCAN", "starting_structure": "a calculated one from the Alexandria database"}, "values": {"magnetic_order": "ferromagnetic", "kind_of_order_is_decided_in_this_method": true, "net_moment_μB_per_formula_unit": 2.14, "magnetisation_T": 0.56, "site_moments_μB": {"Ni": 0.37, "Co": 1.65, "Al": -0.06}, "spin_polarisation_at_fermi_level_percent": -24, "list_of_orders": [{"order": "parallel spins", "energy_meV_per_magnetic_atom": 0}, {"order": "spins opposed in 1/4 of the Co–Co pairs at 3.59 Å, 1/4 at 4.29 Å and half at 6.92 Å", "energy_meV_per_magnetic_atom": 66}, {"order": "spins opposed in half of the Co–Co pairs at 3.59 Å, 1/4 at 4.29 Å and none at 6.92 Å", "energy_meV_per_magnetic_atom": 68}, {"order": "spins opposed in half of the Co–Co pairs at 3.59 Å, half at 4.29 Å and all at 6.92 Å", "energy_meV_per_magnetic_atom": 107}, {"order": "spins opposed in all of the Co–Co pairs at 3.59 Å, half at 4.29 Å and all at 6.92 Å", "energy_meV_per_magnetic_atom": 109}]}, "ground_state": {"method": "r²SCAN", "program": "dft", "energy_above_hull_meV_per_atom": 80}, "notes_on_the_results": {"notes": ["By their coarse meshes of k-points, the list's energies can be several meV off.", "The polarisation is averaged over about 0.1 eV, and is negative since it favours the minority spin.", "This is the lowest state found from ten collinear starts. The list's distances and energies, per Co, are from rougher runs with fewer k-points, on the structure relaxed from parallel spins. With the two compared states relaxed and with the full k-points, the best other state (spins opposed in half of the pairs at 3.59 Å, half at 4.29 Å and all at 6.92 Å) lies 51 meV per Co higher. The list leaves out further states, from +115 up.", "The best other state, which lay at +107 meV per Co in the rougher runs, has relaxed into a structure that differs from the ground state's by a strain of up to 5.7%. A start with parallel spins that is relaxed from there reaches no clearly lower form."]}}